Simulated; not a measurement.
{"formula": "Ti6Zn2CN", "space_group": "Fm-3m", "property": "plasma frequency and Fermi velocity", "method": {"name": "r²SCAN", "program": "The DFT code and BoltzTraP2 26.3.1", "known_error": "In our tests on 28 metals, its plasma frequencies missed the measured ones by 13% in the median and were mostly too high, most of all in the magnets Fe and FeSn, at 1.7 and 2.6 times the measured."}, "notes": ["BoltzTraP2 interpolated the bands from 328 irreducible k-points. The sums over the Fermi surface are at 300 K, without spin–orbit coupling. The plasma frequency is Drude's, unscreened. All electrons are taken to have one mean free path λ, which isn't calculated. Correlations that make electrons heavier are left out.", "These are the figures of the magnetic order that is given, and can change much with that order."], "caution": "The crystal's structure or ground state is in some doubt; see the notes after the results.", "structure": {"cell": {"a": 8.234}, "sites": [["Ti", "24e", 0.2506, 0, 0], ["Zn", "8c", 0.25, 0.25, 0.25], ["C", "4a", 0, 0, 0], ["N", "4b", 0.5, 0.5, 0.5]], "relaxed_in": "r²SCAN", "starting_structure": "a calculated one from the Alexandria database"}, "values": {"plasma_frequency_eV": 3.31, "rms_fermi_velocity_1e5_m_per_s": 3.04, "resistivity_times_mean_free_path_1e-16_ohm_m2": 14.2, "spin_polarisation_of_current_percent": -7}, "ground_state": {"method": "r²SCAN", "program": "dft", "energy_above_hull_meV_per_atom": 11, "magnetic_order": "ferromagnetic", "kind_of_order_is_decided_in_this_method": false}, "notes_on_the_results": {"notes": ["The mean plasma frequency is 2.26 eV for the majority spin and 2.42 eV for the minority spin, which add in squares. In these sums the two spins have 0.32 and 0.31 states per eV and atom, with root-mean-square velocities of 2.93 and 3.15 × 10⁵ m/s. With one relaxation time, the current's spin polarisation is 7%, in favour of the minority spin.", "The remaining notes are on the crystal's structure and ground state.", "The magnetic order is undecided, since the lowest states are too close to rank with confidence. DFT often gives a metal weak moments that the real one lacks, so this one's may not be real."]}, "run_times": {"this_property": ["r²SCAN single point with band energies (10 atoms, 9×9×9 k-mesh, bands at 29 k-points, spin-polarised): 22 s on 4 vCPUs (AMD EPYC).", "r²SCAN single point with band energies, 6 runs (10 atoms, 9×9×9 k-mesh, spin-polarised): from 12 s (bands at 56 k-points) to 25 s (bands at 320 k-points) on 16 vCPUs (AMD EPYC), summing to 1.9 min.", "BoltzTraP2, band interpolation and Boltzmann transport, 4 runs (10 atoms, 13 bands): from 6 s (29 irreducible k-points) to 11 s (328 irreducible k-points) on 4 vCPUs (AMD EPYC), summing to 32 s.", "Together these used 33 vCPU-minutes."]}}